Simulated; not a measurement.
{"formula": "Cs4Mg3H10", "space_group": "Cmce", "property": "point defect", "of": {"defect": "Zn on Mg's site", "site": ["Mg", "4a", 0, 0, 0]}, "method": {"name": "HSE06 supercell at one k-point, with the atoms held where r²SCAN left them after a search in PBEsol, and corrected for its size", "program": "VASP 6.6.1, with our DFT code for the band gap and the permittivities, and pydefect 0.10.1 for the correction"}, "notes": ["An electron that might trap itself beside it wasn't sought. This Zn has no valence electron left to give once the defect's charge is 0, so at +2 the further holes are on the host's atoms. Only the nearest neighbours are listed, so longer bonds may be left out.", "The remaining notes are on the crystal's structure and ground state.", "The measured crystal that matches it was made under high pressure, and may be only metastable at normal pressure.", "The gap in r²SCAN is typically 20 to 30% too narrow, by our tests."], "caution": "Some of these results are doubtful; see the notes after them.", "values": {"host_band_gap_eV": 4.27, "stable_charges": [2, 0], "transition_levels": [{"charges": "+2/0", "above_valence_band_eV": 1.81, "below_conduction_band_eV": 2.46}]}, "structure": {"cell": {"a": 6.236, "b": 14.729, "c": 13.708}, "sites": [["Cs", "8f", 0, 0.0464, 0.3609], ["Cs", "8f", 0, 0.2459, 0.1056], ["Mg", "4a", 0, 0, 0], ["Mg", "8f", 0, 0.1168, 0.8441], ["H", "8e", 0.25, 0.3918, 0.25], ["H", "8f", 0, 0.0235, 0.1416], ["H", "8f", 0, 0.2553, 0.3535], ["H", "16g", 0.2056, 0.0945, 0.9603]], "relaxed_in": "r²SCAN", "starting_structure": "a measured one, of the deuterated compound, from the Crystallography Open Database"}, "ground_state": {"method": "r²SCAN", "program": "our DFT code", "energy_above_hull_meV_per_atom": 0, "magnetic_order": "none"}, "notes_on_the_results": {"notes": ["Charges from +2 to −2 were calculated, in a supercell of 102 atoms whose images lie 11.9 Å apart. There, at one mean-value k-point, away from Γ, VASP relaxed 20 defect structures with PBEsol, and then, with r²SCAN, the best at each charge that the defect held. A relaxation stops, often at its first step in the second functional, once it is predicted to gain under 4 meV more in the first or 8 meV in the second, and that gain is counted. One that runs out of steps may have up to 50 meV left. The size correction (after Kumagai and Oba) uses a static permittivity of 7.1 to 9.8 by axis. Of two sites it is on the one that is lowest at a charge of 0, by 0.17 eV in PBEsol. Its other charges were started only there, and on another site its levels may differ.", "VASP then ran HSE06 on five of the defect's structures and on the perfect cell, with the atoms held. Those are the states that were stable in r²SCAN or might become so, and the hybrid hasn't tested any other charge. The valence-band top is the perfect cell's highest level, moved by r²SCAN's step from its k-point to the true top, and the gap of 4.3 eV is HSE06's by our DFT code.", "As the Fermi level rises through the gap, the defect's charge goes from +2 to 0. (+2/0) lies 1.81 eV above the valence-band top and 2.46 eV below the conduction-band bottom. It takes more than one electron at once (negative U), and there the charge +1 lies 0.88 eV higher. No negative state was found to be stable in the gap (though the crossing (0/−1) lies only 0.14 eV inside the conduction band).", "Counting from the valence-band top, the study from r²SCAN's energies, in the same gap, has (+2/0) at 1.81 eV.", "At a charge of 0, it has 6 H at 1.84 to 1.89 Å, where Mg had 6 H at 1.97 Å. At a charge of +2, it has 4 H at 1.61 to 1.66 Å, where Mg had 6 H at 1.97 Å (of which 2 H are now 2.82 to 3.39 Å away), and lies 0.4 Å off the site, and one H atom has moved 3.3 Å off its site, and two H have formed a bond of 0.74 Å.", "HSE06 often makes so wide a gap too narrow, by a few tenths of an eV or, in the widest, by over 2 eV, so levels may lie further from one edge or both than is given, and one just inside the true gap may be missed."], "on_the_method": {"known_error": "This sort of defect wasn't checked systematically, but donors' levels deeper than 0.1 eV were 0.3 eV from measured ones on average, and anion vacancies' 0.5 eV."}}, "run_times": {"this_property": ["Our DFT code, r²SCAN single point (34 atoms, 16 k-points): 19 s on 4 vCPUs (Intel Xeon).", "Our DFT code, HSE06 single point with band energies (34 atoms, 12 k-points, bands at 2 k-points): 2.5 min on 16 vCPUs (AMD EPYC).", "Our DFT code, r²SCAN single point with band energies (34 atoms, 40 k-points, bands at 4 k-points): 7 s on 16 vCPUs (AMD EPYC).", "Our DFT code, r²SCAN DFPT Γ-point phonons, permittivity and Born charges with their ground state (34 atoms, 16 k-points, further k-points of its own for the field's response): 74 s on 16 vCPUs (AMD EPYC).", "pydefect, finite-size charge corrections, 36 runs: 2 to 4 s each on 4 vCPUs, summing to 1.7 min.", "Its runs, timed or not, include those on the perfect crystal, and the semilocal search for the defect's structures."]}}